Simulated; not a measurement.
{"formula": "Ca3Ag2Sn2P4", "space_group": "P-3m1", "property": "one free layer's structure and bands, and the energy to peel it off the crystal", "method": {"name": "r²SCAN+rVV10", "program": "dft", "known_error": "In our tests its exfoliation energies lay within the wide scatter of measurements for three crystals and 35% under the one measurement for a fourth, and of gapless layers only graphene has been compared, whose work function it put 0.3 eV too low."}, "notes": ["The layer's values leave out spin–orbit coupling.", "The layer was relaxed with about 14 Å of vacuum between its images, keeping its symmetry, and wasn't tested for distortions or unstable vibrations. Its cell is converged to about 0.3% by its stress, with any steps made between relaxations in fixed cells.", "The space group and the ground state are the bulk crystal's, as are the sizes of the errors in the later notes, though their warnings about the method hold for the layer too."], "caution": "Some of these results are doubtful; see the notes after them.", "structure": {"free_layer": {"layer_group_in_its_standard_setting": "p-3m1", "cell": {"a": 4.188, "b": 4.188, "gamma": 120.0}, "columns": ["element", "x", "y", "height_Å"], "atoms": [["Ca", 0.0, 0.0, -3.916], ["Ca", 0.0, 0.0, 0.0], ["Ca", 0.0, 0.0, 3.916], ["Ag", 0.3333, 0.6667, -1.976], ["Ag", 0.6667, 0.3333, 1.976], ["Sn", 0.6667, 0.3333, -6.997], ["Sn", 0.3333, 0.6667, 6.997], ["P", 0.3333, 0.6667, -5.648], ["P", 0.6667, 0.3333, -1.948], ["P", 0.3333, 0.6667, 1.948], ["P", 0.6667, 0.3333, 5.648]], "relaxed_in": "r²SCAN+rVV10"}, "bulk_crystal": {"cell": {"a": 4.188, "c": 16.961}, "sites": [["Ca", "1a", 0, 0, 0], ["Ca", "2c", 0, 0, 0.2317], ["Ag", "2d", "1/3", "2/3", 0.1171], ["Sn", "2d", "1/3", "2/3", 0.5876], ["P", "2d", "1/3", "2/3", 0.3331], ["P", "2d", "1/3", "2/3", 0.8855]], "relaxed_in": "r²SCAN+rVV10", "starting_structure": "a calculated one, made by putting other elements into a structure from the Materials Project or the Crystallography Open Database and relaxing it with the learned potential PET-OMat"}}, "values": {"exfoliation_energy_meV_per_Å2": 26.4, "exfoliation_energy_meV_per_atom": 36, "exfoliation_energy_from_a_better_stacking_meV_per_Å2": 45.1, "layer_band_gap_eV": 0.0, "layer_work_function_eV": 3.53, "layer_magnetic_order": "none", "layer_thickness_between_outermost_nuclei_Å": 13.99, "layer_strain_when_freed_percent": 0.0, "layer_spacing_in_the_crystal_Å": 16.96, "shortest_contact_between_layers_Å": 3.83}, "ground_state": {"method": "r²SCAN+rVV10", "program": "dft", "energy_above_hull_meV_per_atom": 67, "magnetic_order": "none"}, "notes_on_the_results": {"notes": ["By an estimate from runs of rigid layers, the crystal would gain 18.7 meV/Å² by sliding its layers to another stacking.", "The layer's bands touch or nearly do, so in this method any gap is under 0.05 eV.", "The shortest contact between the crystal's layers is Sn–Sn, which may be partly a chemical bond, unlike those in the van der Waals crystals of our tests."]}, "run_times": {"this_property": ["r²SCAN+rVV10 single point, 8 runs (11 atoms): from 9 s (169 k-points, spin-polarised, cell with vacuum) to 22 s (676 k-points) on 16 vCPUs (AMD EPYC), summing to 2.0 min.", "r²SCAN+rVV10 single point, 2 runs (11 atoms, 169 k-points, cell with vacuum): 15 s each on 4 vCPUs (AMD EPYC).", "r²SCAN+rVV10 relaxation in a fixed cell, 2 runs (11 atoms, 169 k-points, cell with vacuum, 5 steps): 9 to 12 s each on 16 vCPUs (AMD EPYC).", "r²SCAN+rVV10 single point with band energies, 4 runs (11 atoms, 169 k-points, cell with vacuum): from 12 s (bands at 21 k-points) to 24 s (bands at 232 k-points) on 16 vCPUs (AMD EPYC), summing to 67 s.", "Together these used 57 vCPU-minutes."]}}